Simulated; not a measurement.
{"formula": "Ca2FeSbO6", "space_group": "P2_1/c", "property": "altermagnetism and spin splitting", "method": {"name": "r²SCAN+U (U = 2.5 eV on Fe)", "program": "dft", "known_error": "Its classing of a given order agreed with a second analysis for all 137 antiferromagnets in our tests, so it is as sure as the calculated order and structure."}, "notes": ["The values leave out spin–orbit coupling.", "The remaining notes are on the crystal's structure and ground state.", "In our tests on oxides, the gap in r²SCAN with a U missed measured ones by 0.5 eV on average, and was about as often too wide as too narrow.", "r²SCAN+U can choose the wrong magnetic order, or give one to a crystal that really has none."], "caution": "Some of these results are doubtful; see the notes after them.", "values": {"is_altermagnet": false, "largest_spin_moment_within_a_sphere_μB": 4.02, "best_other_order_less_best_altermagnet_meV_per_magnetic_atom": -0.4}, "structure": {"cell": {"a": 5.429, "b": 5.559, "c": 9.442, "beta": 124.93}, "sites": [["Ca", "4e", 0.2373, 0.0496, 0.7494], ["Fe", "2a", 0, 0, 0], ["Sb", "2d", 0.5, 0, 0.5], ["O", "4e", 0.1593, 0.2024, 0.4534], ["O", "4e", 0.2522, 0.7082, 0.4518], ["O", "4e", 0.3433, 0.0284, 0.2525]], "relaxed_in": "r²SCAN+U (U = 2.5 eV on Fe)", "starting_structure": "a calculated one from the Materials Project"}, "ground_state": {"method": "r²SCAN+U", "program": "dft", "energy_above_hull_meV_per_atom": 0, "magnetic_order": "antiferromagnetic"}, "notes_on_the_results": {"notes": ["In the calculated order, spins are opposed in all of the Fe–Fe pairs at 5.43 Å and in half at 5.48 Å. The real crystal's pattern can be another.", "It isn't an altermagnet, since a translation takes one spin's atoms to the other's, which makes the two spins' bands the same at every k-point. Of the orders that were searched, the best altermagnet lies within 0.5 meV per Fe of it, which is too close to rank. That compares the best order of each sort on the structure and k-points of the search's rougher runs, and so leaves out what each gains by relaxing."]}}